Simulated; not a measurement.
{"formula": "TiFe4Ga", "space_group": "F-43m", "property": "electric field gradients and quadrupole couplings", "method": {"name": "r²SCAN", "program": "dft", "known_error": "In our tests on 74 crystals, none a known magnet or with a U, 83 quadrupole couplings lay typically 10% from the measured ones, but small ones can be far off, and in four salts with nearly degenerate d orbitals Fe's Mössbauer splittings were mostly 1.6 to 3 times too large."}, "notes": ["The gradients are for atoms at rest. Vzz is the tensor's principal value of largest size.", "The gradients are those of the magnetic state, whose order, uneven filling of the orbitals or slight distortion can give a site a gradient or an asymmetry that the structure's symmetry forbids. Where it makes a site's atoms differ, the largest is given.", "The remaining notes are on the crystal's structure and ground state.", "r²SCAN puts the magnetic metals Cr, Fe and Co too low in energy beside many of their compounds, so one that has been made can seem unstable, most of all where that element is among its competing phases.", "r²SCAN can give a metal moments that are too large, or that the real one lacks, and can choose the wrong order."], "structure": {"cell": {"a": 6.741}, "sites": [["Ti", "4a", 0, 0, 0], ["Fe", "16e", 0.6244, 0.6244, 0.6244], ["Ga", "4c", 0.25, 0.25, 0.25]], "relaxed_in": "r²SCAN", "starting_structure": "a calculated one from the Alexandria database"}, "values": {"sites": {"Ti": {"Vzz_1e21_V_per_m2": 0.0}, "Fe": {"Vzz_1e21_V_per_m2": -8.66, "asymmetry": 0.0, "Vzz_axis": "along ⟨111⟩"}, "Ga": {"Vzz_1e21_V_per_m2": 0.0}}}, "ground_state": {"method": "r²SCAN", "program": "dft", "energy_above_hull_meV_per_atom": 76, "magnetic_order": "ferrimagnetic"}, "notes_on_the_results": {"notes": ["Among the atoms of Fe, Vzz lies along 4 different directions.", "By Löwdin's projections, Fe's d orbitals hold 6.83 electrons, and dxy + dx²−y² − (dxz + dyz)/2 − dz² is −0.15, with z along the axis of Vzz. These counts move charge from anions to cations, so they compare only between sites with like neighbours, and to about 0.03 electron. A positive imbalance makes Vzz more positive, but uneven p orbitals, which aren't counted, often outweigh it."]}, "run_times": {"this_property": ["r²SCAN single point with electric field gradients, 2 runs (6 atoms, spin-polarised): 62 s (14×14×14 k-mesh) and 1.7 min (17×17×17 k-mesh) on 4 vCPUs (AMD EPYC).", "r²SCAN single point (6 atoms, 11×11×11 k-mesh, spin-polarised): 43 s on 4 vCPUs (AMD EPYC).", "Together these used 14 vCPU-minutes."]}}